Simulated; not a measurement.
{"material": "Au(111) on Sn-ended SrSnO₃(010) (orthorhombic perovskite structure)", "family": "metal films on oxides and halides", "design": {"metal": "Au(111)", "substrate": "SrSnO3(010):Sn"}, "interface": "Au(111) on Sn-ended SrSnO₃(010) (orthorhombic perovskite structure)", "metal_structure": "fcc", "model": "A clean film on a clean face, at 0 K. It is strained to a common cell with at least six of its atoms to a layer, and never to a smaller one or a multiple of that, even where the two lattices match, so it usually meets the face at many different sites. The work of adhesion is the work to part them, or twice the metal's surface energy if that is less. The contact angle follows from it by the Young–Dupré equation.", "method": "r²SCAN+rVV10 with PAW at 450 eV, in the DFT code. The learned potential PET-MAD searched for the face's reconstruction and the film's placing, and DFT relaxed the lowest that it found, with the ceramic's lower half held and the film's outer layers rigid. There is no dipole correction. Each material's crystal and surface energy, and an insulator's band edges, were calculated once beforehand, and aren't among this design's timed runs.", "check_against_measurements": {"summary": "The work of adhesion was compared with published wetting, mostly read at second hand (Harding 1970, Ogino 1973, Li 1992, Gladkikh 2015, and others). Nearly all is of liquid drops, whose works were divided by 0.78, the median ratio of the liquids' measured tensions to the calculated surface energies. On 46 pairs, changes were 0.73 J/m² off, against 0.84 for predicting none, but changes of substrate alone were no better than predicting none, and Fe, Co and Ni on silica came out about 1 J/m² too low. So the least change is supported only for a change of metal. A single contact angle, fitted to all pairs, does better, at 0.60. Pairs that reacted in the laboratory were left out, though some are allowed here, such as Ti on MgO. The angle was not scored, and the height and the barrier are unchecked. Three pairs that were found later, on Y₂O₃ and BaTiO₃, were missed by 0.4 to 0.6 J/m², and leave those figures nearly as they are. Only 16 of the listed crystals were compared, so the rest are unchecked, as are films of Sb, Bi and compounds.", "properties": {"work of adhesion": {"bar": "missed, with an error in a change of 0.73 J/m² where at most 0.45 was allowed, and 73% of signs right where 80% were needed", "least_change_taken_as_resolved": "0.8 J/m²"}}, "failed": {"a work of adhesion's change between two substrates": "an error in a change of 0.68 J/m², against a bar of 0.45 and 0.60 for predicting no change"}}, "warnings": ["This face's ending names its highest atoms, or an ionic crystal's highest cation, which needn't make up its whole outer plane."], "work_of_adhesion_J_per_m2": 1.12, "work_to_part_J_per_m2": 1.12, "work_to_part_before_sides_relax_J_per_m2": 1.25, "work_to_part_by_PET_MAD_J_per_m2": 0.49, "given_back_as_sides_relax_J_per_m2": {"film": 0.01, "ceramic": 0.12}, "contact_angle_degrees": 95, "metal_surface_energy_J_per_m2": 1.22, "ceramic_surface_energy_mean_of_both_faces_J_per_m2": 1.5, "first_layer_above_highest_ceramic_atom_angstrom": 2.27, "first_layer_to_nearest_ceramic_atom": {"Au–Sr": {"least_angstrom": 4.68, "mean_angstrom": 4.94, "film_atoms": 14, "film_atoms_near_the_least": 8, "near_means_within_angstrom": 0.35}, "Au–O": {"least_angstrom": 2.35, "mean_angstrom": 2.87, "film_atoms": 14, "film_atoms_near_the_least": 5, "near_means_within_angstrom": 0.35}, "Au–Sn": {"least_angstrom": 2.77, "mean_angstrom": 3.13, "film_atoms": 14, "film_atoms_near_the_least": 6, "near_means_within_angstrom": 0.35}}, "in_the_top_angstrom_of_a_cell_of_the_bare_face": "4 O and 2 Sn", "area_angstrom2": 97.8, "film_principal_strains": [0.021, -0.0606], "angle_as_laid_between_film_shortest_in_plane_bond_and_face_shortest_repeat_degrees": 0.0, "k_mesh": [5, 2, 1], "electron_barrier_with_HSE06_edges_eV": 1.64, "ceramic_HSE06_gap_on_its_mesh_eV": 3.64, "barrier_range_over_the_middle_atoms_eV": 0.13, "barrier_definition": "The bulk's HSE06 conduction edge, lined up on the electrostatic potential at the slab's middle atoms, less the slab's r²SCAN+rVV10 Fermi level. The range is the span of those atoms' line-ups. That span is between single sites of a thin, relaxed slab, and isn't the mean's error. In 173 test designs the innermost atoms alone moved the mean by at most about 0.25 eV.", "bulk_HSE06_and_r2SCAN_edges_seconds_on_16_CPUs": 79, "crystals": ["SrSnO₃ is indexed in Pnma, with a = 5.713 Å, b = 8.066 Å, c = 5.703 Å, as DFT relaxed it. It started from the Crystallography Open Database's entry 9014162, which PET-MAD relaxed first."], "structure_relaxed_by_PET_MAD": {"cell_angstrom": [[5.703, 0.0, 0.0], [0.0, 17.14, 0.0], [0.0, 0.0, 35.224]], "elements": ["Sr", "Sr", "Sr", "Sr", "Sr", "Sr", "O", "O", "O", "O", "O", "O", "O", "O", "O", "O", "O", "O", "Sn", "Sn", "Sn", "Sn", "Sn", "Sn", "O", "O", "O", "O", "O", "O", "Sr", "Sr", "Sr", "Sr", "Sr", "Sr", "O", "O", "O", "O", "O", "O", "O", "O", "O", "O", "O", "O", "Sn", "Sn", "Sn", "Sn", "Sn", "Sn", "O", "O", "O", "O", "O", "O", "Sr", "Sr", "Sr", "Sr", "Sr", "Sr", "O", "O", "O", "O", "O", "O", "O", "O", "O", "O", "O", "O", "Sn", "Sn", "Sn", "Sn", "Sn", "Sn", "O", "O", "O", "O", "O", "O", "Sr", "Sr", "Sr", "Sr", "Sr", "Sr", "O", "O", "O", "O", "O", "O", "O", "O", "O", "O", "O", "O", "Sn", "Sn", "Sn", "Sn", "Sn", "Sn", "O", "O", "O", "O", "O", "O", "Au", "Au", "Au", "Au", "Au", "Au", "Au", "Au", "Au", "Au", "Au", "Au", "Au", "Au", "Au", "Au", "Au", "Au", "Au", "Au", "Au", "Au", "Au", "Au", "Au", "Au", "Au", "Au", "Au", "Au", "Au", "Au", "Au", "Au", "Au", "Au", "Au", "Au", "Au", "Au", "Au", "Au", "Au", "Au", "Au", "Au", "Au", "Au", "Au", "Au", "Au", "Au", "Au", "Au", "Au", "Au"], "positions_angstrom": [[2.941, 0.195, 5.661], [2.941, 5.908, 5.661], [2.941, 11.621, 5.661], [5.611, 3.051, 5.661], [5.611, 8.764, 5.661], [5.611, 14.477, 5.661], [3.144, 2.762, 5.5], [3.144, 8.476, 5.5], [3.144, 14.189, 5.5], [5.408, 5.619, 5.5], [5.408, 11.332, 5.5], [5.408, 17.046, 5.5], [1.687, 4.556, 7.308], [1.687, 10.269, 7.308], [1.687, 15.982, 7.308], [1.162, 1.699, 7.308], [1.162, 7.413, 7.308], [1.162, 13.126, 7.308], [2.841, 2.872, 7.51], [2.841, 8.585, 7.51], [2.841, 14.298, 7.51], [0.008, 0.015, 7.51], [0.008, 5.728, 7.51], [0.008, 11.441, 7.51], [4.032, 1.195, 7.791], [4.032, 6.908, 7.791], [4.032, 12.621, 7.791], [4.521, 4.052, 7.792], [4.521, 9.765, 7.792], [4.521, 15.478, 7.792], [2.874, 5.556, 9.565], [2.874, 11.269, 9.565], [2.874, 16.982, 9.565], [5.68, 2.699, 9.565], [5.68, 8.412, 9.565], [5.68, 14.125, 9.565], [2.492, 2.936, 9.552], [2.492, 8.65, 9.552], [2.492, 14.363, 9.552], [0.359, 0.08, 9.552], [0.359, 5.793, 9.552], [0.359, 11.506, 9.552], [4.472, 4.092, 11.308], [4.472, 9.806, 11.308], [4.472, 15.519, 11.308], [4.083, 1.236, 11.308], [4.083, 6.949, 11.308], [4.083, 12.662, 11.308], [0.0, 0.0, 11.568], [0.0, 5.713, 11.568], [0.0, 11.426, 11.568], [2.852, 2.857, 11.568], [2.852, 8.57, 11.568], [2.852, 14.283, 11.568], [1.236, 1.616, 11.854], [1.236, 7.33, 11.854], [1.236, 13.043, 11.854], [1.615, 4.473, 11.854], [1.615, 10.186, 11.854], [1.615, 15.899, 11.854], [2.821, 0.15, 13.604], [2.81, 5.86, 13.61], [2.818, 11.587, 13.598], [0.027, 3.004, 13.603], [0.022, 8.732, 13.59], [0.03, 14.443, 13.6], [3.22, 2.794, 13.603], [3.222, 8.5, 13.593], [3.223, 14.226, 13.6], [5.323, 5.618, 13.599], [5.323, 11.363, 13.594], [5.332, 17.063, 13.602], [1.612, 4.47, 15.395], [1.605, 10.192, 15.331], [1.618, 15.911, 15.368], [1.234, 1.617, 15.337], [1.212, 7.334, 15.322], [1.235, 13.05, 15.341], [2.85, 2.844, 15.632], [2.831, 8.57, 15.612], [2.849, 14.295, 15.627], [5.708, 0.007, 15.636], [5.682, 5.715, 15.619], [5.7, 11.433, 15.617], [4.094, 1.236, 15.908], [4.056, 6.952, 15.89], [4.09, 12.68, 15.904], [4.455, 4.091, 15.934], [4.449, 9.822, 15.898], [4.468, 15.533, 15.928], [2.846, 5.551, 17.643], [2.884, 11.268, 17.62], [2.903, 17.034, 17.689], [5.669, 2.742, 17.699], [5.637, 8.411, 17.621], [5.662, 14.125, 17.634], [2.476, 2.793, 17.682], [2.418, 8.66, 17.645], [2.442, 14.342, 17.661], [0.397, 0.112, 17.693], [0.352, 5.83, 17.636], [0.402, 11.514, 17.655], [4.363, 4.185, 19.298], [4.405, 9.861, 19.26], [4.422, 15.566, 19.296], [4.169, 1.307, 19.453], [4.089, 7.018, 19.275], [4.131, 12.709, 19.273], [0.011, 17.092, 19.691], [-0.044, 5.732, 19.643], [-0.021, 11.399, 19.647], [2.84, 2.868, 19.694], [2.826, 8.572, 19.644], [2.86, 14.249, 19.649], [1.246, 1.587, 20.12], [1.139, 7.416, 19.962], [1.143, 13.121, 20.019], [1.546, 4.469, 19.766], [1.695, 10.3, 19.975], [1.714, 15.938, 19.975], [5.794, 3.758, 22.435], [8.675, 3.72, 22.389], [7.464, 6.167, 22.442], [6.164, 8.596, 22.36], [10.304, 6.162, 22.31], [9.057, 8.578, 22.371], [7.824, 11.023, 22.341], [6.5, 13.496, 22.335], [10.649, 11.065, 22.331], [9.374, 13.513, 22.32], [8.142, 15.961, 22.368], [6.964, 1.303, 22.44], [10.984, 15.983, 22.347], [9.817, 1.277, 22.433], [5.607, 2.076, 24.892], [8.452, 2.071, 24.89], [7.268, 4.542, 24.897], [6.04, 6.991, 24.893], [10.109, 4.538, 24.907], [8.903, 6.988, 24.881], [7.662, 9.433, 24.874], [6.427, 11.872, 24.84], [10.519, 9.433, 24.863], [9.263, 11.867, 24.837], [8.029, 14.315, 24.84], [6.803, 16.766, 24.85], [10.898, 14.301, 24.817], [9.645, 16.737, 24.869], [5.46, 0.447, 27.357], [8.312, 0.447, 27.357], [7.09, 2.896, 27.357], [5.867, 5.344, 27.357], [9.941, 2.896, 27.357], [8.719, 5.344, 27.357], [7.497, 7.793, 27.357], [6.275, 10.241, 27.357], [10.348, 7.793, 27.357], [9.126, 10.241, 27.357], [7.904, 12.69, 27.357], [6.682, 15.138, 27.357], [10.756, 12.69, 27.357], [9.534, 15.138, 27.357], [5.732, 3.712, 29.724], [8.583, 3.712, 29.724], [7.361, 6.16, 29.724], [6.139, 8.609, 29.724], [10.213, 6.16, 29.724], [8.99, 8.609, 29.724], [7.768, 11.057, 29.724], [6.546, 13.506, 29.724], [10.62, 11.057, 29.724], [9.398, 13.506, 29.724], [8.176, 15.954, 29.724], [6.954, 1.263, 29.724], [11.027, 15.954, 29.724], [9.805, 1.263, 29.724]]}, "structure_relaxed_by_DFT": {"cell_angstrom": [[5.703, 0.0, 0.0], [0.0, 17.14, 0.0], [0.0, 0.0, 35.224]], "elements": ["Sr", "Sr", "Sr", "Sr", "Sr", "Sr", "O", "O", "O", "O", "O", "O", "O", "O", "O", "O", "O", "O", "Sn", "Sn", "Sn", "Sn", "Sn", "Sn", "O", "O", "O", "O", "O", "O", "Sr", "Sr", "Sr", "Sr", "Sr", "Sr", "O", "O", "O", "O", "O", "O", "O", "O", "O", "O", "O", "O", "Sn", "Sn", "Sn", "Sn", "Sn", "Sn", "O", "O", "O", "O", "O", "O", "Sr", "Sr", "Sr", "Sr", "Sr", "Sr", "O", "O", "O", "O", "O", "O", "O", "O", "O", "O", "O", "O", "Sn", "Sn", "Sn", "Sn", "Sn", "Sn", "O", "O", "O", "O", "O", "O", "Sr", "Sr", "Sr", "Sr", "Sr", "Sr", "O", "O", "O", "O", "O", "O", "O", "O", "O", "O", "O", "O", "Sn", "Sn", "Sn", "Sn", "Sn", "Sn", "O", "O", "O", "O", "O", "O", "Au", "Au", "Au", "Au", "Au", "Au", "Au", "Au", "Au", "Au", "Au", "Au", "Au", "Au", "Au", "Au", "Au", "Au", "Au", "Au", "Au", "Au", "Au", "Au", "Au", "Au", "Au", "Au", "Au", "Au", "Au", "Au", "Au", "Au", "Au", "Au", "Au", "Au", "Au", "Au", "Au", "Au", "Au", "Au", "Au", "Au", "Au", "Au", "Au", "Au", "Au", "Au", "Au", "Au", "Au", "Au"], "positions_angstrom": [[2.941, 0.195, 5.661], [2.941, 5.908, 5.661], [2.941, 11.621, 5.661], [5.611, 3.051, 5.661], [5.611, 8.764, 5.661], [5.611, 14.477, 5.661], [3.144, 2.762, 5.5], [3.144, 8.476, 5.5], [3.144, 14.189, 5.5], [5.408, 5.619, 5.5], [5.408, 11.332, 5.5], [5.408, 17.046, 5.5], [1.687, 4.556, 7.308], [1.687, 10.269, 7.308], [1.687, 15.982, 7.308], [1.162, 1.699, 7.308], [1.162, 7.413, 7.308], [1.162, 13.126, 7.308], [2.841, 2.872, 7.51], [2.841, 8.585, 7.51], [2.841, 14.298, 7.51], [0.008, 0.015, 7.51], [0.008, 5.728, 7.51], [0.008, 11.441, 7.51], [4.032, 1.195, 7.791], [4.032, 6.908, 7.791], [4.032, 12.621, 7.791], [4.521, 4.052, 7.792], [4.521, 9.765, 7.792], [4.521, 15.478, 7.792], [2.874, 5.556, 9.565], [2.874, 11.269, 9.565], [2.874, 16.982, 9.565], [5.68, 2.699, 9.565], [5.68, 8.412, 9.565], [5.68, 14.125, 9.565], [2.492, 2.936, 9.552], [2.492, 8.65, 9.552], [2.492, 14.363, 9.552], [0.359, 0.08, 9.552], [0.359, 5.793, 9.552], [0.359, 11.506, 9.552], [4.472, 4.092, 11.308], [4.472, 9.806, 11.308], [4.472, 15.519, 11.308], [4.083, 1.236, 11.308], [4.083, 6.949, 11.308], [4.083, 12.662, 11.308], [0.0, 0.0, 11.568], [0.0, 5.713, 11.568], [0.0, 11.426, 11.568], [2.852, 2.857, 11.568], [2.852, 8.57, 11.568], [2.852, 14.283, 11.568], [1.236, 1.616, 11.854], [1.236, 7.33, 11.854], [1.236, 13.043, 11.854], [1.615, 4.473, 11.854], [1.615, 10.186, 11.854], [1.615, 15.899, 11.854], [2.825, 0.149, 13.59], [2.817, 5.858, 13.593], [2.822, 11.582, 13.584], [0.028, 3.0, 13.59], [0.023, 8.724, 13.58], [0.029, 14.439, 13.586], [3.226, 2.791, 13.599], [3.226, 8.496, 13.591], [3.228, 14.224, 13.595], [5.326, 5.624, 13.596], [5.324, 11.358, 13.59], [5.332, 17.068, 13.597], [1.614, 4.468, 15.369], [1.605, 10.184, 15.318], [1.612, 15.903, 15.341], [1.245, 1.612, 15.324], [1.227, 7.327, 15.316], [1.245, 13.042, 15.322], [2.855, 2.848, 15.619], [2.838, 8.57, 15.602], [2.852, 14.294, 15.61], [5.711, 0.008, 15.619], [5.693, 5.713, 15.61], [5.704, 11.431, 15.602], [4.106, 1.246, 15.905], [4.077, 6.96, 15.889], [4.101, 12.686, 15.893], [4.456, 4.099, 15.925], [4.448, 9.827, 15.892], [4.461, 15.542, 15.913], [2.863, 5.56, 17.632], [2.89, 11.269, 17.607], [2.908, 17.023, 17.672], [5.676, 2.733, 17.682], [5.648, 8.415, 17.612], [5.665, 14.127, 17.617], [2.476, 2.82, 17.652], [2.429, 8.65, 17.627], [2.446, 14.351, 17.632], [0.404, 0.097, 17.659], [0.373, 5.819, 17.625], [0.408, 11.512, 17.626], [4.379, 4.18, 19.275], [4.421, 9.862, 19.24], [4.434, 15.564, 19.272], [4.175, 1.306, 19.4], [4.11, 7.023, 19.254], [4.133, 12.712, 19.241], [0.022, 17.092, 19.652], [-0.031, 5.731, 19.625], [-0.014, 11.41, 19.617], [2.848, 2.869, 19.655], [2.844, 8.578, 19.625], [2.864, 14.251, 19.616], [1.24, 1.609, 20.032], [1.154, 7.426, 19.955], [1.135, 13.144, 19.958], [1.577, 4.49, 19.799], [1.712, 10.319, 19.927], [1.738, 15.963, 19.933], [5.825, 3.781, 22.328], [8.709, 3.737, 22.347], [7.474, 6.183, 22.342], [6.188, 8.614, 22.261], [10.307, 6.178, 22.26], [9.078, 8.608, 22.344], [7.812, 11.042, 22.249], [6.52, 13.512, 22.271], [10.643, 11.072, 22.294], [9.385, 13.527, 22.262], [8.174, 15.987, 22.283], [6.994, 1.33, 22.367], [11.008, 15.988, 22.301], [9.852, 1.292, 22.29], [5.607, 2.084, 24.763], [8.459, 2.067, 24.761], [7.269, 4.541, 24.768], [6.04, 6.993, 24.761], [10.119, 4.543, 24.79], [8.894, 6.981, 24.77], [7.652, 9.429, 24.747], [6.426, 11.87, 24.728], [10.519, 9.433, 24.762], [9.255, 11.865, 24.737], [8.025, 14.316, 24.73], [6.804, 16.766, 24.735], [10.897, 14.3, 24.728], [9.646, 16.744, 24.752], [5.459, 0.438, 27.17], [8.31, 0.438, 27.17], [7.088, 2.886, 27.17], [5.866, 5.335, 27.17], [9.94, 2.886, 27.17], [8.718, 5.335, 27.17], [7.495, 7.784, 27.17], [6.273, 10.232, 27.17], [10.347, 7.784, 27.17], [9.125, 10.232, 27.17], [7.903, 12.68, 27.17], [6.681, 15.129, 27.17], [10.754, 12.68, 27.17], [9.532, 15.129, 27.17], [5.73, 3.703, 29.537], [8.582, 3.703, 29.537], [7.36, 6.151, 29.537], [6.138, 8.6, 29.537], [10.211, 6.151, 29.537], [8.989, 8.6, 29.537], [7.767, 11.048, 29.537], [6.545, 13.497, 29.537], [10.619, 11.048, 29.537], [9.396, 13.497, 29.537], [8.174, 15.945, 29.537], [6.952, 1.254, 29.537], [11.026, 15.945, 29.537], [9.804, 1.254, 29.537]]}, "run_times": ["search of a film's placings with PET-MAD (176 atoms): 91 s on 16 vCPUs (Intel Xeon).", "r²SCAN+rVV10 relaxation of a slab, 5 runs (56 to 176 atoms): 94 to 763 s each on 16 vCPUs (AMD EPYC, Intel Xeon).", "r²SCAN+rVV10 levels of a slab (176 atoms): 296 s on 16 vCPUs (AMD EPYC)."]}